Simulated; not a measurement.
{"formula": "K3Ce2PaTe6", "space_group": "C2/m", "property": "magnetic ground state among collinear orders", "method": {"name": "r²SCAN+rVV10", "program": "dft", "known_error": "On compounds of Ce, Yb and the actinides in our tests, it told rightly whether a magnet has a net moment or is an antiferromagnet in 29 of 41, and gave moments to 30 of 43 that have no magnetic order. Its competing phases and elements may have used any of our builds. Put on one zero, their energies agreed within 0.13 meV per atom in nine of ten, but about one magnetic run in fifty ended in another state."}, "notes": ["The moments are spins alone, and a site's is that within a sphere whose radius is about 0.4 of its atom's shortest bond.", "The values with spin–orbit coupling rest on a further run, with no atom moved and the spins started along c. All the others leave it out. A small change in Ce's spin doesn't show that the coupling matters little.", "The polarisation is averaged over about 0.1 eV.", "Few compounds of Pa have been made, so a missing competing phase is likelier than usual.", "r²SCAN leaves the 4f electron of trivalent Ce at the Fermi level, which can make an insulator a metal. A partly filled 4f shell has several states in r²SCAN, and a calculation can end in one that is up to 0.1 eV per atom above the lowest.", "A partly filled 5f shell has several states in r²SCAN, and a calculation can end in one that is up to 0.1 eV per atom above the lowest, with another gap and another ranking of the magnetic orders. In our tests, r²SCAN's volumes for metals with moments on uranium, plutonium or americium ran from 6% too small to 15% too large.", "r²SCAN+rVV10 can give a metal moments that are too large, or that the real one lacks, and can choose the wrong order.", "The moment on Ce is the spin alone, without the orbital moment, which opposes the spin and is usually larger."], "caution": "Some of these results are doubtful; see the notes after them.", "structure": {"cell": {"a": 7.995, "b": 13.852, "c": 8.522, "beta": 108.21}, "sites": [["K", "2a", 0, 0, 0], ["K", "4g", 0, 0.3312, 0], ["Ce", "4h", 0, 0.1658, 0.5], ["Pa", "2d", 0, 0.5, 0.5], ["Te", "4i", 0.247, 0, 0.72], ["Te", "8j", 0.2363, 0.3362, 0.7188]], "relaxed_in": "r²SCAN+rVV10", "starting_structure": "a calculated one from the Alexandria database"}, "values": {"magnetic_order": "ferromagnetic", "kind_of_order_is_decided_in_this_method": false, "net_moment_μB_per_formula_unit": 4.0, "magnetisation_T": 0.1, "site_moments_μB": {"Ce": 1.15, "Pa": 1.46}, "spin_polarisation_at_fermi_level_percent": 100, "whole_band_gap_of_the_insulating_spin_eV": 2.06, "with_spin_orbit": {"sizes_of_spin_moments_μB": {"Ce": 1.15, "Pa": 1.3}, "net_spin_moment_μB_per_formula_unit": 3.88}, "without_it_on_the_same_k_points": {"sizes_of_spin_moments_μB": {"Ce": 1.15, "Pa": 1.46}, "net_spin_moment_μB_per_formula_unit": 4.0}, "list_of_orders": [{"order": "spins opposed in all of the Ce–Ce pairs at 4.60 Å, half at 4.62 Å and 1/3 of the Ce–Pa pairs at 4.61 Å", "energy_meV_per_magnetic_atom": -18.0}, {"order": "spins opposed in all of the Ce–Ce pairs at 4.60 Å, half at 4.62 Å and 2/3 of the Ce–Pa pairs at 4.61 Å", "energy_meV_per_magnetic_atom": -11.2}, {"order": "spins opposed in none of the Ce–Ce pairs at 4.60 Å, all at 4.62 Å and 1/3 of the Ce–Pa pairs at 4.61 Å", "energy_meV_per_magnetic_atom": -1.8}, {"order": "parallel spins", "energy_meV_per_magnetic_atom": 0}, {"order": "Ce opposed to Pa (spins opposed in none of the Ce–Ce pairs at 4.60 Å, none at 4.62 Å and all of the Ce–Pa pairs at 4.61 Å)", "energy_meV_per_magnetic_atom": 36}]}, "ground_state": {"method": "r²SCAN+rVV10", "program": "dft", "energy_above_hull_meV_per_atom": 13}, "notes_on_the_results": {"notes": ["By their coarse meshes of k-points, the list's energies can be several meV off.", "The moments on protactinium are the spins alone, without the orbital moment, which opposes the spin and is usually as large or larger. The real moments on protactinium, and their order, may be quite different, and in many such metals they vanish.", "The magnetic order is undecided, since an order that lay near or below parallel spins in rougher runs has no final run on this structure. The values are for the lowest that has one.", "This is the lowest state found from 14 collinear starts. The list's distances and energies, per Ce or Pa atom, are from rougher runs with fewer k-points, on the structure to which parallel spins first relaxed. With the two compared states relaxed and with the full k-points, the best other state lies 6.8 meV per Ce or Pa atom higher. The list leaves out further states, from −5.4 up.", "Parallel spins gain 13.8 meV per Ce or Pa atom by a distortion that changes the crystal's symmetry, to which an opposed order led. Much of that gain may come from another filling of the f orbitals, and not from the atoms' moves.", "A distortion to a lower symmetry shifts atoms by up to 0.01 Å, which is averaged out in the structure that is given.", "Another order, which lay 5.4 meV per Ce or Pa atom below parallel spins in the rougher runs, has no final run on this state's structure. So their lead may be smaller.", "It is a half-metal, with its gap in the minority spin. DFT can miss strong correlation in the 5f bands of protactinium, so the real states at the Fermi level may be quite different."]}}